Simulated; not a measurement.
{"formula": "Ba2AuAl4Ge3", "space_group": "P-4m2", "property": "Mössbauer parameters", "of": {"nucleus": "197Au"}, "method": {"name": "r²SCAN", "program": "dft", "known_error": "Those of linear gold(I) were 11 to 38% too small, and those of square-planar gold(III) up to 1.9 mm/s off, most of all where the measured one is near zero."}, "notes": ["Spin–orbit coupling is left out, which can move the gradients at and beside Au. In our tests it moved some heavy elements' by next to nothing, and Bi's in Bi₂Se₃ by over half.", "The line was fitted to shifts from −1.47 to +2.45 mm/s, so one outside that range may be further off."], "structure": {"cell": {"a": 4.653, "c": 10.542}, "sites": [["Ba", "2g", 0, 0.5, 0.2455], ["Au", "1a", 0, 0, 0], ["Al", "1c", 0.5, 0.5, 0.5], ["Al", "1d", 0, 0, 0.5], ["Al", "2g", 0, 0.5, 0.8843], ["Ge", "1b", 0.5, 0.5, 0], ["Ge", "2g", 0, 0.5, 0.6249]], "relaxed_in": "r²SCAN", "starting_structure": "a calculated one from the Alexandria database"}, "values": {"sites": {"Au": {"isomer_shift_mm_per_s": null, "quadrupole_splitting_mm_per_s": -2.6, "Vzz_1e21_V_per_m2": -24.5, "asymmetry": 0, "Vzz_axis": "along c"}}}, "ground_state": {"method": "r²SCAN", "program": "dft", "energy_above_hull_meV_per_atom": 103, "magnetic_order": "none"}, "notes_on_the_results": {"notes": ["The parameters are for atoms at rest. Velocities are for the γ ray of 77.3 keV. The splitting has the sign of eQVzz, for the ground level's tabulated quadrupole moment Q of +547 mb (Stone, IAEA, INDC(NDS)-0833, 2021).", "At Au the isomer shift comes out as +5.14 mm/s.", "By Löwdin's projections in the DFT code, Au's d orbitals hold 9.58 electrons, and dxy + dx²−y² − (dxz + dyz)/2 − dz² is 0.00, with z along the axis of Vzz. These counts move charge from anions to cations, so they compare only between sites with like neighbours, and to about 0.03 electron. A positive imbalance makes Vzz more positive, but uneven p orbitals, which aren't counted, often outweigh it.", "The isomer shift is against a source in Pt, from the density at the nucleus by a straight line that is fitted to the measured shifts of 12 sites. It misses those by nearly a fifth of their range, so the shift isn't given as a value."]}, "run_times": {"this_property": ["r²SCAN single point with electric field gradients (10 atoms, 1,690 k-points): 1.7 min on 4 vCPUs (Intel Xeon).", "r²SCAN single point with electric field gradients on a coarser k-mesh as a check (10 atoms, 784 k-points): 64 s on 4 vCPUs (Intel Xeon).", "r²SCAN single point (10 atoms, 384 k-points): 36 s on 4 vCPUs (AMD EPYC).", "Together these used 13 vCPU-minutes."]}}